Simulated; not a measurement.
{"formula": "V2GaC", "space_group": "P6_3/mmc", "property": "lattice thermal conductivity", "of": {"temperature_K": 300}, "method": {"name": "the phonons' Boltzmann equation with three-phonon, four-phonon and isotope scattering but none by electrons, and wave-like tunnelling between branches, on forces from r²SCAN", "program": "The DFT code, phono3py 4.13 and FourPhonon 1.3, with our own scripts for the force constants", "known_error": "In our test on six metals, against the lattice's part in published calculations that have the electrons' scattering, three came within 15% and three were about 2 to 4 times too high, and four carbides and nitrides that we checked for their high values were 4 to 9 times too high."}, "notes": ["The crystal is taken as perfectly ordered, and any mixing of its elements on one kind of site, as in a solid solution, would usually lower the conductivity, and greatly if their masses differ widely.", "The conductivity is a mean over directions, for the perfect lattice as it is at 0 K, whether or not that survives to this temperature.", "The force constants were fitted to the forces in 78 randomly displaced supercells, without the long-range forces of Born charges, which need a gap.", "In r²SCAN the crystal has no gap, or one of under 0.1 eV. Heat that electrons carry, which is most of a good metal's, is left out, and so is their scattering of phonons. In our test, InAs, InSb and black phosphorus, whose calculated gaps are under 0.1 eV, came within 13% of their measured conductivities. Cu, TiC and θ-TaN came within 15% of the lattice's part in published calculations that have that scattering, but W was 4 times as high. Al was about 2 to 3.5 times as high as published even without it.", "The strongest bonds set the cubic forces' share, which says little of a loosely held atom.", "The carriers' medians are weighted by the heat that each mode carries, and that of the free path needn't be the product of the other two. These medians follow whichever modes still carry the heat, so more scattering can raise them.", "Branches are counted from the lowest at each wavevector.", "The phonons' mesh has 1,445 wavevectors, and a listed mode's share of the heat is that of all its equivalent wavevectors together. The modes nearest Γ also stand for the longer waves that the mesh misses, so their shares, and those of the lowest frequencies, depend on the mesh.", "The grains' walls are taken to scatter every phonon.", "The heat capacity and the diffusivity too are the vibrations' alone.", "The supercells' electrons are smeared by 0.2 eV, which weakens any anomaly that comes from the Fermi surface.", "Wavevectors q are in the reciprocal axes of the conventional cell."], "structure": {"cell": {"a": 2.917, "c": 12.777}, "sites": [["V", "4f", "1/3", "2/3", 0.586], ["Ga", "2c", "1/3", "2/3", 0.25], ["C", "2a", 0, 0, 0]], "relaxed_in": "r²SCAN", "starting_structure": "a calculated one from the Materials Project"}, "values": {"conductivity_W_per_m_K": 22, "conductivity_by_axis_W_per_m_K": {"a": 26, "b": 26, "c": 14}, "isotopically_pure_conductivity_W_per_m_K": 23, "conductivity_in_100_nm_grains_W_per_m_K": 14, "lattice_thermal_diffusivity_mm2_per_s": 8.0, "isochoric_heat_capacity_MJ_per_m3_K": 2.75, "heat_carriers": {"median_free_path_nm": 29, "median_speed_km_per_s": 3.1, "median_lifetime_ps": 9.8, "percent_of_heat_capacity_that_carries_half_the_heat": 4.3}, "frequency_below_which_heat_is_carried_cm-1": {"50%": 136, "90%": 266}, "percent_of_heat_by_frequency_cm-1": {"0 to 50": 13, "50 to 100": 26, "100 to 150": 15, "150 to 200": 17, "200 to 250": 14, "250 to 300": 12, "over 300": 2}, "percent_of_heat_by_branch": {"1": 15, "2": 11, "3": 15, "4": 6, "5": 7, "6": 4, "7 to 24": 41}, "modes_that_carry_the_most_heat": [{"branch": 3, "at": "q = (1/17, 0, 0)", "equivalent_wavevectors": 6, "frequency_cm-1": 55, "speed_km_per_s": 6.6, "lifetime_ps": 50, "percent_of_heat": 3.6}, {"branch": 3, "at": "q = (1/17, 0, 1/5)", "equivalent_wavevectors": 12, "frequency_cm-1": 69, "speed_km_per_s": 6.9, "lifetime_ps": 24, "percent_of_heat": 3.1}, {"branch": 1, "at": "q = (1/17, 0, 1/5)", "equivalent_wavevectors": 12, "frequency_cm-1": 39, "speed_km_per_s": 4.1, "lifetime_ps": 64, "percent_of_heat": 2.9}, {"branch": 3, "at": "q = (0, 0, 1/5)", "equivalent_wavevectors": 2, "frequency_cm-1": 37, "speed_km_per_s": 7.1, "lifetime_ps": 110, "percent_of_heat": 2.1}, {"branch": 1, "at": "q = (1/17, 0, 0)", "equivalent_wavevectors": 6, "frequency_cm-1": 35, "speed_km_per_s": 4.3, "lifetime_ps": 61, "percent_of_heat": 1.9}, {"branch": 2, "at": "q = (1/17, 0, 1/5)", "equivalent_wavevectors": 12, "frequency_cm-1": 43, "speed_km_per_s": 4.3, "lifetime_ps": 37, "percent_of_heat": 1.9}, {"branch": 1, "at": "q = (1/17, 0, 2/5)", "equivalent_wavevectors": 12, "frequency_cm-1": 53, "speed_km_per_s": 3.9, "lifetime_ps": 52, "percent_of_heat": 1.6}, {"branch": 2, "at": "q = (0, 0, 1/5)", "equivalent_wavevectors": 2, "frequency_cm-1": 25, "speed_km_per_s": 4.7, "lifetime_ps": 190, "percent_of_heat": 1.6}], "heat_capacity_weighted_anharmonic_linewidth_percent_of_frequency": 0.5, "cubic_forces_at_classical_thermal_displacements_percent_of_harmonic": 13, "four_phonon_percent_of_heat_carrying_phonons_scattering": 7, "tunnelling_percent_of_conductivity": 0}, "ground_state": {"method": "r²SCAN", "program": "dft", "energy_above_hull_meV_per_atom": 0, "magnetic_order": "none"}, "notes_on_the_results": {"notes": ["The conductivity would be 10% higher without four-phonon scattering, and 7% lower in the relaxation-time approximation.", "Our own correction for the longest sound waves, which phono3py's mesh samples poorly, gives 8% of the conductivity.", "A separate calculation of its harmonic spectrum, by frozen waves, found no imaginary mode at its own wavevectors."]}, "run_times": {"this_property": ["Drawing of randomly displaced supercells: 1 s on 4 vCPUs (Intel Xeon).", "r²SCAN single point, 82 runs: from 10 s (24 atoms, 50 k-points) to 3.0 min (40 atoms, 105 k-points) on 16 vCPUs, summing to 45 min.", "phono3py and FourPhonon, phonon Boltzmann transport with three-phonon scattering and randomly sampled four-phonon processes, after a fit of force constants to given forces (8 atoms, 1,445 three-phonon q-points): 2.0 min on 16 vCPUs (Intel Xeon).", "Together these used 12 vCPU-hours."]}}